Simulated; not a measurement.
{"formula": "Tl2InGaSe4", "space_group": "I-4", "property": "spin–orbit splittings at the band edges", "method": {"name": "r²SCAN with spin–orbit coupling", "program": "dft", "known_error": "In our tests on 11 semiconductors with no atom heavier than tellurium, r²SCAN's split-off energies were typically 5% under the measured ones (in Carrier and Wei, arXiv:cond-mat/0403409), while its gaps are usually too narrow, and its spin splittings have had only one test against measurement (Sakano et al., arXiv:1205.3005)."}, "notes": ["The bands, and so the gap, were made self-consistent with spin–orbit coupling, with no atom moved.", "Coordinates of k are in the reciprocal axes of the conventional cell.", "The remaining notes are on the crystal's structure and ground state.", "The gap in r²SCAN+rVV10 is typically 20 to 30% too narrow, by our tests.", "With spin–orbit coupling a gap in r²SCAN+rVV10 is usually too narrow, so it needn't be nearer the real one than the gap without."], "values": {"r²SCAN_gap_without_the_coupling_eV": 2.01, "r²SCAN_gap_with_the_coupling_eV": 1.75, "valence_top_at": "near k = (0.01, 0, 0.66)", "conduction_bottom_at": "near k = (0.5, 0.03, 0.01)", "valence_spin_splitting_meV": 2, "conduction_spin_splitting_meV": 260}, "structure": {"cell": {"a": 7.45, "c": 8.372}, "sites": [["Tl", "2a", 0, 0, 0], ["Tl", "2c", 0, 0.5, 0.25], ["In", "2b", 0, 0, 0.5], ["Ga", "2d", 0, 0.5, 0.75], ["Se", "8g", 0.1737, 0.2659, 0.6257]], "relaxed_in": "r²SCAN+rVV10", "starting_structure": "a calculated one from the Alexandria database"}, "ground_state": {"method": "r²SCAN+rVV10", "program": "dft", "energy_above_hull_meV_per_atom": 64, "magnetic_order": "none"}, "notes_on_the_results": {"notes": ["Without the coupling, neither edge is a threefold level that lies clear of the other bands, so no split-off energy is given.", "Spins at the valence edge: the band's two branches lie 2.0 meV apart. The edge is a valley away from the k-points at which time reversal makes them meet, so it has no linear coefficient. Of such points the band comes nearest to the edge at Γ, 180 meV lower, near which its branches part by 2αk, with α of 0.19 eV Å across [0 0 1] and next to nothing along it.", "Spins at the conduction edge: the band's two branches lie 262 meV apart. The edge is a valley away from the k-points at which time reversal makes them meet, so it has no linear coefficient. Of such points the band comes nearest to the edge at the zone-boundary point k = (0.5, 0, 0.5), 340 meV higher, near which its branches part by 2αk, with α of 1.19 eV Å roughly along [1 3 −1], 0.72 roughly along [3 −1 −2], and 0.15 at right angles to both."]}, "run_times": {"this_property": ["r²SCAN single point, 2 runs (8 atoms): 7 s (45 k-points) and 28 s (192 k-points) on 4 vCPUs (Intel Xeon).", "r²SCAN single point with band energies, 4 runs (8 atoms, 45 k-points): from 14 s (bands at 15 k-points) to 31 s (bands at 43 k-points) on 4 vCPUs (Intel Xeon), summing to 81 s.", "r²SCAN+SOC single point with band energies (8 atoms, 45 k-points, with a search for the band edges over many further k-points): 49 s on 16 vCPUs (Intel Xeon).", "Together these used 21 vCPU-minutes."]}}